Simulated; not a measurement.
{"step": "Rh(Me-amd)(CO)2* → Rh(CO)2* + Me-amd*", "abbreviations": {"Me-amd": "N,N'-dimethylacetamidinate, C4H9N2"}, "face": "RhAl(110)", "about": "Part of a network of reactions for the thermal atomic layer deposition of RhAl on itself. The slab was cut from the crystal at rev-vdW-DF2's lattice (a = 2.990 Å), and is 6.4 Å thick, with its lowest 50% of atoms held and Al and Rh outermost. In rev-vdW-DF2 it had the lowest surface energy of 8 endings of 5 low-index faces that aren't polar, each in its smallest cell, at chemical potentials midway between those of the film's equilibria with its two neighbouring solids. In rev-vdW-DF2's tests of this slab with Cl, CO and an adatom, a finer k-mesh than the energies' moved an energy of adsorption by up to 0.04 eV (2.3%), a wider cell (where the site was the same) by 0.009 eV (0.5%), and more held layers by 0.06 eV (3.7%), where the percentages are of those energies' mean size.", "method": "Plane-wave PAW DFT in our DFT code. rev-vdW-DF2 made the structures and vibrations, from starts that learned potentials proposed, and r²SCAN+rVV10, optB88-vdW and RPBE are single points on those structures. optB88-vdW is close kin to rev-vdW-DF2, so their agreement shows little, and RPBE has no dispersion, so it binds large fragments too weakly. A star marks what is adsorbed. Each fragment is alone in its cell on a clean face, where a film that grows is crowded and rough. Energies are electronic, with no zero-point energy unless they say so. The slab is Al56Rh56, with its lowest 56 atoms held, in a cell of 1.77 nm² by 25 Å, with a dipole correction. Its k-mesh is 2×2 shifted for structures and 2×2 shifted for energies, which are extrapolated from a Gaussian smearing of 0.2 eV. Each energy had a search for lower electronic states. rev-vdW-DF2's also tested for a magnet, and the other methods have spin only where it found one. Wavenumbers are with the slab held still, so by the reduced mass the stretch of a bond to one of its atoms is too low, by up to about half where that atom is much the lighter. Reactants and products are each at their lowest found, and apart, from runs that aren't among those timed here. For a metal complex that any cycle doses, a whole silane, H2, O2, O3 and N2O, that is only among the forms in which it lands from the gas. Free molecules and solids were relaxed in rev-vdW-DF2 too, in cells and meshes of their own, and each method has one cutoff for them and the slab. Atoms count as bonded within 1.22 times the sum of their covalent radii plus 0.1 Å, and hollows of different stacking aren't told apart.", "search": "The learned potential PET-MAD began 32 scans, and refined the lowest, which it also tried at 24 other places. Another learned potential climbed from 32 copies of the lowest tops. DFT tried 3 of the lowest paths, and a lower one may exist. Moves between sites and conformers are taken to be faster than the step. One calculator jumped between all these structures, which is the likely cause of any warning on its trajectory's energy.", "known_errors": ["Against 15 barriers of small molecules on Ru, Rh, Ir and NiAl, derived from measurements (three are those of functionals that match molecular beams, one of them RPBE), the mean absolute error was 0.41 eV (46% of the mean size) in rev-vdW-DF2, 0.50 (55%) in r²SCAN+rVV10, 0.35 (39%) in optB88-vdW and 0.16 (18%) in RPBE. On average rev-vdW-DF2 put the 7 from the gas 0.56 eV (77%) too low, the 5 splittings on the surface 0.29 eV (31%) too low and the 3 recombinations 0.28 eV (22%) too high. In rev-vdW-DF2, 29 differences between them of over 0.2 eV (0.87 on average) were 58% off, and 86% had the right sign. So rev-vdW-DF2 missed our pass mark (0.2 eV and 25%, with differences under 50% off and 85% right in sign). RPBE met it. Trends between faces are barely tested. No measured case had a halogen, a precursor or a large ligand, or was on Mo or a silicide.", "In all 26 whole reactions that were checked against tabulated enthalpies (of metal halides, carbonyls and RuO₄), all four methods put the way from the gaseous precursor to the film too far uphill, by a mean 1.6 to 1.9 eV a molecule (47% to 57% of the mean size). Their spread doesn't show this error, and how it's shared among the steps is unknown.", "A random 162 steps were searched again on PET-MAD alone, about three times as hard and from another seed. In rev-vdW-DF2 its top was over 0.1 eV lower (about 14% of a typical barrier) in 24, and that much higher in 11. Only 10 of the lower ones were converged saddles that lead to the products, and those were at most 0.5 eV lower.", "As a test of the program alone, VASP made r²SCAN+rVV10 single points on the same structures for 1099 steps of smaller fragments without spin. Its barriers differed from our DFT code's by a mean 0.004 eV (0.6% of their mean size), and by at most 0.03."], "outcome": "The top is a saddle that was converged on DFT's forces, with a negative curvature along its mode. DFT relaxations from its two sides gave the structures before and after it. Those could stop at 0.05 eV/Å, so either may be a shelf and no true minimum.", "top_above_the_reactants_eV": {"rev-vdW-DF2": 0.07, "r²SCAN+rVV10": 0.09, "optB88-vdW": 0.04, "RPBE": 0.02, "range": "0.07 eV, of values near zero (0.05 eV without RPBE)"}, "top_above_the_free_molecule_eV": {"rev-vdW-DF2": -2.95, "r²SCAN+rVV10": -3.32, "optB88-vdW": -3.01, "RPBE": -0.98, "range": "2.34 eV, 91% of their mean size (0.37 eV without RPBE)", "signs": "agree"}, "reaction_energy_eV": {"rev-vdW-DF2": -0.73, "r²SCAN+rVV10": -0.75, "optB88-vdW": -0.72, "RPBE": -0.83, "range": "0.11 eV, 15% of their mean size (0.03 eV without RPBE)", "signs": "agree"}, "rates": {"about": "By transition-state theory, at kT/h over the highest in free energy of the top and the two sides, with no tunnelling, diffusion or count of equivalent paths. Where two fragments meet, a constant is per site, and is to be multiplied by both coverages. The adsorbate's atoms vibrate harmonically on a rigid slab, with imaginary modes and those under 50 cm⁻¹ raised to that, which understates the entropy of what is loosely bound.", "°C": [200, 300, 400], "forward": {"rev-vdW-DF2_zero_point_change_to_the_top_eV": -0.02, "rev-vdW-DF2_prefactor_over_the_top_at_300_°C_per_s": "6.6e+12", "log10_rate_constant_per_s": {"rev-vdW-DF2": [12.2, 12.4, 12.4], "r²SCAN+rVV10": [12.0, 12.2, 12.3], "optB88-vdW": [12.6, 12.7, 12.7], "RPBE": [12.8, 12.8, 12.8], "range": [0.8, 0.6, 0.5], "range_without_RPBE": [0.6, 0.5, 0.4]}}, "backward": {"rev-vdW-DF2_zero_point_change_to_the_top_eV": -0.01, "rev-vdW-DF2_prefactor_over_the_top_at_300_°C_per_s": "2.2e+12", "log10_rate_constant_per_s": {"rev-vdW-DF2": [3.8, 5.3, 6.4], "r²SCAN+rVV10": [3.4, 5.0, 6.1], "optB88-vdW": [4.4, 5.8, 6.7], "RPBE": [3.3, 4.9, 6.0], "range": [1.1, 0.9, 0.7], "range_without_RPBE": [1.0, 0.8, 0.6]}}, "from_the_gas": {"about": "Of an ideal gas that is trapped at every collision, and then either leaves or takes this step, on 15 sites a nm².", "collisions_per_site_and_s_at_10_Pa": [5200.0, 4700.0, 4300.0], "log10_chance_per_collision": {"rev-vdW-DF2": [0.0, 0.0, 0.0], "r²SCAN+rVV10": [0.0, 0.0, 0.0], "optB88-vdW": [0.0, 0.0, 0.0], "RPBE": [0.0, 0.0, -0.4], "range": [0.0, 0.0, 0.4], "range_without_RPBE": [0.0, 0.0, 0.0]}}}, "in_rev-vdW-DF2": {"apart": {"Rh(Me-amd)(CO)2*": "Rh to 2 Al and 2 Rh; N to 1 Al; N to 1 Rh; C to 1 Rh", "Rh(CO)2*": "Rh to 2 Al and 2 Rh; C to 1 Rh (×2)", "Me-amd*": "N to 1 Al; N to 1 Rh"}, "along_the_path": {"before": {"eV_against_the_top_on_the_structures_mesh": -0.07, "parting_Rh1–N12_Å": 2.2, "bonded": "Rh to 2 Al and 2 Rh; N to 1 Al; N to 1 Rh; C to 1 Rh"}, "top": {"eV_against_the_top_on_the_structures_mesh": 0.0, "parting_Rh1–N12_Å": 2.59, "bonded": "Rh to 2 Al and 2 Rh; N to 1 Al; N to 1 Rh; C to 1 Rh"}, "after": {"eV_against_the_top_on_the_structures_mesh": -0.45, "parting_Rh1–N12_Å": 3.82, "bonded": "Rh to 2 Al and 2 Rh; N to 1 Al; N to 1 Al and 1 Rh; C to 1 Rh"}}, "at_the_top": {"bonds_to_the_slab_Å": {"Rh1–Al(s)": [2.39, 2.66], "Rh1–Rh(s)": [2.81, 2.93], "N6–Al(s)": [1.96], "N12–Rh(s)": [2.16], "C19–Rh(s)": [2.05]}, "own_bonds_Å": {"C2–N6": 1.47, "N6–C7": 1.33, "C7–C8": 1.51, "C7–N12": 1.35, "N12–C13": 1.48, "Rh1–C17": 1.91, "C17–O18": 1.16, "Rh1–C19": 1.99, "C19–O20": 1.18}, "bader_charge_e": -1.36, "bader_charges_e": {"Rh1": -0.3, "C2": 0.31, "N6": -1.34, "C7": 1.0, "C8": 0.01, "N12": -1.05, "C13": 0.29, "C17": 0.94, "O18": -1.12, "C19": 0.82, "O20": -1.12}, "work_function_eV": {"clean": 5.02, "with_it": 4.51}, "d_band_centre_of_the_bonded_atoms_when_clean_eV": -1.62, "largest_move_of_a_slab_atom_Å": 0.21, "wavenumbers_cm-1": "62i 43 53 57 68 88 95 104 128 144 151 163 211 218 229 238 255 296 333 346 361 382 411 421 430 494 523 560 625 811 946 999 1012 1066 1081 1089 1110 1128 1333 1349 1375 1391 1401 1415 1421 1430 1435 1451 1477 1792 1970 2842 2888 2909 2947 2954 2962 2987 3019 3068", "structure_Å": "Rh1 0.00 0.00 1.87; C2 -0.94 5.18 2.94; H3 -0.03 5.04 3.54; H4 -0.78 6.02 2.26; H5 -1.78 5.46 3.60; N6 -1.25 3.99 2.14; C7 -1.63 2.88 2.77; C8 -1.78 2.88 4.27; H9 -1.78 1.87 4.69; H10 -0.95 3.44 4.73; H11 -2.71 3.38 4.57; N12 -1.89 1.75 2.08; C13 -2.82 0.81 2.75; H14 -2.31 0.19 3.51; H15 -3.24 0.12 2.00; H16 -3.66 1.33 3.23; C17 0.97 0.88 3.25; O18 1.64 1.41 4.03; C19 0.98 -1.73 2.01; O20 1.36 -2.39 2.91; Al(s) 1.07 0.90 -0.07; Al(s) -1.51 -0.98 -0.09; Rh(s) 0.97 -1.81 -0.04; Rh(s) -1.52 1.61 -0.05; Al(s) -1.48 4.24 0.21"}}, "notes": ["Whatever has over nine atoms other than H is in a wider cell than the rest. Each energy is taken against its own cell's clean slab."], "run_times": ["a search for a fragment's poses with the learned potential PET-MAD (132 atoms): 2,529 s on 16 vCPUs (Intel Xeon).", "a search for a step's saddles with the learned potential PET-MAD (132 atoms): 821 s on 16 vCPUs (AMD EPYC).", "rev-vdW-DF2 search for a saddle and its ends in our DFT code, with the learned potential PET-MAD choosing the steps (132 atoms): 2,086 s on 16 vCPUs (Intel Xeon).", "rev-vdW-DF2 relaxation of a slab in our DFT code (112 atoms): 67 s on 16 vCPUs (AMD EPYC).", "rev-vdW-DF2 single point on a slab in our DFT code, with a search for lower electronic states, 3 runs (112 to 132 atoms): 44 to 619 s each on 16 vCPUs (AMD EPYC, Intel Xeon).", "r²SCAN+rVV10 single point on a slab in our DFT code, with a search for lower electronic states, 2 runs (112 to 132 atoms): 207 to 300 s each on 16 vCPUs (AMD EPYC, Intel Xeon).", "optB88-vdW single point on a slab in our DFT code, with a search for lower electronic states, 2 runs (112 to 132 atoms): 58 to 93 s each on 16 vCPUs (AMD EPYC).", "RPBE single point on a slab in our DFT code, with a search for lower electronic states, 2 runs (112 to 132 atoms): 45 to 62 s each on 16 vCPUs (AMD EPYC, Intel Xeon).", "searches for saddles and their ends with a learned potential, and not DFT (132 atoms): 26 s on one shared H100.", "rev-vdW-DF2 force constants of an adsorbate by finite differences in our DFT code, 4 runs (132 atoms): 814 to 1,204 s each on 16 vCPUs (AMD EPYC, Intel Xeon)."]}